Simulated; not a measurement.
{"formula": "Rb2SrRu2O7", "space_group": "I4/mmm", "property": "refractive index and optical absorption", "method": {"name": "r²SCAN by independent particles, moved to HSE06's gap, without excitons, local fields, phonons or spin–orbit coupling", "program": "dft", "known_error": "We have no test on magnets, and in our tests on 54 other crystals with direct gaps over 1.2 eV, it missed the refractive index measured below the gap by 3% on average."}, "notes": ["The onsets share the error of HSE06's gap. In our one test on a magnet of a 4d or 5d metal HSE06's gap was about 2 eV wider than the measured one, and in 44 magnetic insulators of 3d metals it missed by 0.7 eV on average.", "The remaining notes are on the crystal's structure and ground state.", "r²SCAN can choose the wrong magnetic order, or give one to a crystal that really has none."], "caution": "Some of these results are doubtful; see the notes after them.", "values": {"refractive_index_at_long_wavelengths": 2.58, "electronic_permittivity": 6.68, "refractive_index_at_589_nm": 3.15, "refractive_index_at_589_nm_by_polarisation": {"across c": 3.33, "along c": 2.76}, "birefringence_at_long_wavelengths": 0.149, "birefringence_at_589_nm": 0.571, "abbe_number": null, "onset_of_direct_absorption_at_1_per_μm_eV": 1.77, "onset_above_band_gap_eV": 0.02, "onset_of_direct_absorption_at_10_per_μm_eV": 2.67, "direct_absorption_at_589_nm_per_μm": 3.7, "efficiency_of_an_ideal_solar_cell_0.5_μm_thick_by_direct_absorption_percent": 22.9}, "structure": {"cell": {"a": 3.922, "c": 22.034}, "sites": [["Rb", "4e", 0, 0, 0.1892], ["Sr", "2a", 0, 0, 0], ["Ru", "4e", 0, 0, 0.4081], ["O", "2b", 0, 0, 0.5], ["O", "4e", 0, 0, 0.3248], ["O", "8g", 0, 0.5, 0.0849]], "relaxed_in": "r²SCAN", "starting_structure": "a calculated one from the Alexandria database"}, "ground_state": {"method": "r²SCAN", "program": "dft", "energy_above_hull_meV_per_atom": 2, "magnetic_order": "antiferromagnetic"}, "notes_on_the_results": {"notes": ["Every transition is moved up by 1.24 eV, which makes the least direct gap 1.75 eV, as in HSE06. That is also its band gap.", "The transition across r²SCAN's least direct gap is weak: its Kane energy 2|p|²/m is 0.06 eV, as a mean over polarisations (0.09 across c and 0.00 along c). Several states lie at each end, and the Kane energy is summed over those at one end. The first transition at that point whose mean Kane energy is 1 eV or more lies 0.35 eV higher.", "Some polarisation reaches 1 per μm at 1.76 eV, and at 2.52 eV all of them do, a spread of 0.77 eV. By axis, it is first reached at 1.76 eV across c and 2.52 eV along c. In between, the strongest absorption falls back to 0.69 per μm, at 2.02 eV.", "Up to 9 eV, the mean ε₂, smoothed by 0.1 eV, has peaks of 11 at 2.9 eV, 12 at 4.2 eV and 5.3 at 7.6 eV.", "Light of 589 nm lies above the direct gap, so the index there is the real part of a complex one, which we haven't tested and which can change fast with the wavelength. The mean index rises by 0.5715 from 656 to 486 nm, for an Abbe number of 3.7, which doesn't count, since the crystal absorbs at or near those wavelengths.", "Sunlight (AM1.5G) offers 21.0 mA/cm² above the band gap of 1.75 eV, of which a film 500 nm thick on a mirror, with no reflection at its front, absorbs 17.2. With only the radiative loss of a perfect absorber with that gap, a film's efficiency would be 22.9%. That is as uncertain as the absorption near the edge.", "The shift exceeds the gap that it corrects, so the strength of the absorption near the edge is uncertain. Where that absorption is strong, the index is uncertain too, even at long wavelengths. In a magnet one shift for all transitions is crude, and those within an ion's own shell, which colour many such crystals, are missing.", "HSE06 can hold up moments and open a false gap in a compound of a 4d or 5d metal that is really a metal, as many ruthenates and molybdates are.", "The remaining notes are on the crystal's structure and ground state.", "Without a U, the gap in r²SCAN of a compound with moments on an open d shell can be several times too narrow.", "The ground state leaves out spin–orbit coupling, which is strong on Ru, and can change or remove the moments, and with them the order and any gap."]}, "run_times": {"this_property": ["HSE06 single point with band energies (24 atoms, 20 k-points, bands at 5 k-points, spin-polarised): 68 s on 16 vCPUs (Intel Xeon).", "r²SCAN single point with independent-particle optics (24 atoms, 128 k-points, 32-point k-mesh for the optics, 205 bands, k·p interpolation between the k-points, spin-polarised): 74 s on 16 vCPUs (Intel Xeon).", "r²SCAN single point with independent-particle optics (24 atoms, 128 k-points, 1 k-point for the optics, 61 empty bands, spin-polarised): 57 s on 16 vCPUs (Intel Xeon).", "Together these used 53 vCPU-minutes."]}}